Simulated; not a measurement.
{"property": "capture of carriers at a defect's level", "host": "rutile SnO₂", "formula": "SnO2", "space_group": "P4_2/mnm", "defect": "Cd on a site of Sn", "symbol": "Cd_Sn", "level": "(-1/-2)", "series": ["Capture at the levels of Cd_Sn in rutile SnO₂", "Capture at the (-1/-2) level of Cd_Sn in rutile SnO₂, alone and with a neighbouring defect", "Capture at the (-1/-2) level of defects on a site of Sn in rutile SnO₂", "Capture at the (-1/-2) level of Cd on a cation's site, in several hosts"], "method": "Every value is calculated by DFT, and not measured, in our plane-wave PAW DFT code. Each is under its method's name: the screened hybrid HSE06; DD-r²SCAN, which is r²SCAN with a share of 1/ε∞ = 0.243 of unscreened exact exchange; the middle-range hybrid HISS; or plain r²SCAN, whose gap is too narrow. The cell has 120 sites, on r²SCAN's lattice, with one mean-value k-point and smooth cutoffs centred on 510 eV (HSE06 and HISS) and 540 eV (DD-r²SCAN and r²SCAN). Each charge's start came from a search of many sites, shapes and spins in r²SCAN and HSE06. HSE06 relaxed those starts. To find two states that a downhill path joins, one charge's structure is then given the other charge and relaxed. Each method relaxed both states at those spins, and followed each along the line through the minima, with closed shells kept unpolarised. Lower electronic states were searched for at both minima's structures, and not at the other points. The points take a looser SCF tolerance than the default, which moved a test's energy by under 0.2 meV. Where the carrier leaves its orbital on the defect, the difference of the two curves is extended as a straight line. Levels have Kumagai and Oba's correction (Phys. Rev. B 89, 195205), and count from that method's own band edges. The ions beyond the cell are added, as a second vibration that a point charge displaces, to the relaxation energies, Huang–Rhys factors, light, barriers and cross-sections. Cross-sections follow Alkauskas, Yan and Van de Walle (Phys. Rev. B 90, 075202), on each method's anharmonic curves. All take HSE06's electron–phonon coupling with the bands within 26 meV of the edge, uncorrected for the cell's charge, and a point charge's Sommerfeld factor at HSE06's harmonic mean mass. That analysis is by our own code. There is no spin–orbit coupling, dispersion term, vibrational entropy or narrowing of the gap by vibrations.", "lab_check": {"result": "This kind missed most of the marks that were set before it was compared with measurements. Only its levels passed. The figures are HSE06's, mostly for Si, Ge and GaN, and no gate oxide or silicon nitride was checked.", "levels": "Passed in HSE06 and DD-r²SCAN, and missed in the other two. 55 of 57 were found, and missed by 0.13 eV on average (10% of the gap), and by up to 0.67. DD-r²SCAN's missed by 0.13, HISS's by 0.18 and r²SCAN's by 0.28. Differences within a host missed by 0.14 eV, which is 90% of their mean size, though those over 0.2 eV had the right sign in 93% of pairs. The only three in oxides (Ga₂O₃ and ZnO) were all about 0.4 eV too shallow (34 to 71% of their depth). HSE06's gaps of GaN and AlN are 8% too narrow, and the other hybrids' 5 to 16% too wide. Oxides' gaps may be further off.", "relaxation_energies": "Missed. 20 were too large by 0.17 eV on average (53% of the measured mean), as an offset and not a factor, and the other hybrids' were larger still. In GaN about 0.07 eV of that comes from how the measured ones are defined. Changes within a host were good to 28%, and those over 0.1 eV had the right sign in 96% of pairs. Ten phonon energies were 37% too low, largely as they leave out the ions beyond the cell.", "light": "Missed. All 16 energies were too low, by 0.45 eV on average (17%; DD-r²SCAN's missed by 12% and HISS's by 11%) and by up to 1.3 in ZnO, though changes over 0.2 eV within a host all had the right sign. Ten widths in GaN were within 11% on average, but their order was unreliable.", "cross_sections": "Missed badly. 30 of 44 got a value. The 16 that release under three times their relaxation energy were off by a median factor of 10, and by up to 10⁵. The other 14 were off by a median factor of about 6,000, and by up to 10¹⁰ or more, nearly all too low, as were all 7 at attractive centres.", "barriers": "Missed. The cross-sections' own had a value for only 11, which missed by 0.02 eV on average, or as much as their size. Of the 16 classical barriers on the curves, 8 were under 0.1 eV, and the rest were 0.12 to 2.3 eV. So a high barrier or a small cross-section here doesn't show that the real capture is slow."}, "known_error": "A random sample, of 69 levels of 25 defects, was repeated in HSE06 in a cell about twice as large, at one k-point. In gaps over 2 eV the levels moved by 0.3% of the gap on average, the relaxation energies by 1.5% of their mean and the barriers by 5% of theirs. In narrower gaps those were 1.3%, 7% and 27%, the last mostly in a few cases. Cross-sections typically moved under twofold, but at worst by over 10⁵ (in Ge). By the later, fuller set of those repeats, about one in nine distances between the minima, and one in seven Huang–Rhys factors, moved by 10% or more. Searching 26 crossings in all coordinates changed their barriers by about 20% of their mean, and lowered 5 by over 0.1 eV. In a small cell, VASP's HSE06 repeated 172 sums of the two relaxation energies to 0.3% of their mean in the wider gaps, and to 0.5% in the narrower. In one more it ended in another electronic state, and was 55% higher. A barrier that rests on an extended curve is rough. Searching 47 defects again, with three times the random moves, found a state that was over 0.1 eV lower at 5 of their 154 stable charges (3%), all in oxides.", "definitions": "Q is the mass-weighted distance along the straight line from the higher charge's minimum (x = 0) to the lower's (x = 1). A charge's relaxation energy is its energy at the other's structure above its own minimum. Its phonon energy is from the cell's curvature along Q about that minimum, and its Huang–Rhys factor counts the phonons in its relaxation. A barrier on the curves is the least classical energy at which the two states meet, with the carrier at its band's edge. Tunnelling or a crossing off the line can make a real activation energy far lower, and a repulsive centre's field adds to it. Marcus's is (released − λ)²/4λ, for the mean relaxation energy λ, where the two are within twofold. A capture is inverted if it releases more than the final charge's relaxation energy. Light's energies are vertical ones, between the level and that band's edge. They're given where they lie in the gap and both charges keep the carrier on the defect, and don't show that it glows. A width is at half height, for a Gaussian. It takes one vibration along the line for all those in the cell, and so is narrower than they would give wherever soft and stiff ones both take part. A cross-section is for direct capture by many phonons alone, into one final structure, and is the coefficient over √(3kT/m), with the density-of-states mass. It leaves out capture through excited or hydrogen-like states, other vibrations, Auger capture and light, so a real one can be far larger. The carrier is taken to be in its band, though many oxides trap holes by themselves. A host's atom between the sites, with an empty site beside it, has sometimes just swung aside by about 1 Å, with its bonds whole. A small v is a vacancy.", "notes_with_values_in_HSE06_unless_they_name_another_method": ["Some of these results are doubtful; see the notes after them."], "band_gap_eV": {"HSE06": 2.86, "DD-r²SCAN": 3.99, "HISS": 4.05, "r²SCAN": 1.78}, "level_above_valence_band_eV": {"HSE06": 1.29, "DD-r²SCAN": 1.72, "HISS": 1.86, "r²SCAN": 0.83}, "distance_between_the_minima_u½Å": {"HSE06": 1.34, "DD-r²SCAN": 1.37, "HISS": 3.42, "r²SCAN": 1.22}, "longest_move_of_an_atom_Å": {"HSE06": 0.09, "DD-r²SCAN": 0.09, "HISS": 0.17, "r²SCAN": 0.08}, "part_of_each_relaxation_energy_from_ions_beyond_the_cell_eV": 0.28, "states": [{"charge": -1, "net_spin_μB": 1, "structure_in_HSE06": "One Cd lies on a 6-fold site of Sn, with 6 O at 2.15 to 2.23 Å.", "relaxation_energy_eV": {"HSE06": 0.61, "DD-r²SCAN": 0.64, "HISS": 0.94, "r²SCAN": 0.5}, "phonon_energy_meV": {"HSE06": 39, "DD-r²SCAN": 40, "HISS": 27, "r²SCAN": 39}, "Huang_Rhys_factor": {"HSE06": 12.0, "DD-r²SCAN": 13.0, "HISS": 29.0, "r²SCAN": 9.3}}, {"charge": -2, "net_spin_μB": 0, "structure_in_HSE06": "One Cd lies on a 6-fold site of Sn, with 6 O at 2.20 to 2.24 Å.", "relaxation_energy_eV": {"HSE06": 0.66, "DD-r²SCAN": 0.69, "HISS": 1.4, "r²SCAN": 0.59}, "phonon_energy_meV": {"HSE06": 42, "DD-r²SCAN": 43, "HISS": 30, "r²SCAN": 42}, "Huang_Rhys_factor": {"HSE06": 13.0, "DD-r²SCAN": 13.0, "HISS": 41.0, "r²SCAN": 11.0}}], "electron_capture": {"reaction": "Cd_Sn(-1) + e⁻ → Cd_Sn(-2)", "centre": "repulsive", "energy_released_eV": {"HSE06": 1.57, "DD-r²SCAN": 2.26, "HISS": 2.19, "r²SCAN": 0.95}, "barrier_on_the_curves_eV": {"r²SCAN": 0.05}, "Marcus's_barrier_eV": {"HSE06": 0.34, "DD-r²SCAN": 0.96, "HISS": 0.22, "r²SCAN": 0.08}, "emitted_light_eV": {"HSE06": 0.91, "DD-r²SCAN": 1.57, "HISS": 0.79, "r²SCAN": 0.36}, "its_width_at_0_K_eV": {"HSE06": 0.46, "DD-r²SCAN": 0.47, "HISS": 0.54}, "absorbed_light_that_frees_the_carrier_eV": {"HSE06": 2.18, "DD-r²SCAN": 2.9, "HISS": 3.14, "r²SCAN": 1.45}, "doubts_on_the_cross_section": "The coupling is that of one of several orbitals of nearly the same energy, so the carrier's own may differ.", "direct_multiphonon_cross_section_at_300_K_cm²": {"HSE06": 4.5e-20, "DD-r²SCAN": 3.9e-24, "HISS": 3.6e-18, "r²SCAN": 4.5e-18}, "its_range_among_the_hybrids_in_decades": 6.0, "in_HSE06": {"coupling_eV_per_u½Å": 0.014, "coupling_taken_at": "Cd_Sn(-2)", "Sommerfeld_factor_at_300_K": 0.04, "coefficient_at_300_K_cm³_per_s": 1.1e-12, "cross_section_cm²": {"150 K": 7e-21, "450 K": 1.9e-19}, "its_activation_energy_near_300_K_eV": 0.08}}, "hole_capture": {"reaction": "Cd_Sn(-2) + h⁺ → Cd_Sn(-1)", "centre": "attractive", "energy_released_eV": {"HSE06": 1.29, "DD-r²SCAN": 1.72, "HISS": 1.86, "r²SCAN": 0.83}, "barrier_rests_on_an_extended_curve_in": "HSE06, DD-r²SCAN, HISS and r²SCAN", "barrier_on_the_curves_eV": {"HISS": 0.06, "r²SCAN": 0.07}, "Marcus's_barrier_eV": {"HSE06": 0.17, "DD-r²SCAN": 0.42, "HISS": 0.1, "r²SCAN": 0.04}, "emitted_light_eV": {"HSE06": 0.68, "DD-r²SCAN": 1.08, "HISS": 0.91, "r²SCAN": 0.33}, "its_width_at_0_K_eV": {"HSE06": 0.42, "DD-r²SCAN": 0.44}, "absorbed_light_that_frees_the_carrier_eV": {"HSE06": 1.95, "DD-r²SCAN": 2.42, "HISS": 3.26, "r²SCAN": 1.41}, "doubts_on_the_cross_section": "The coupling along the line is very weak, as it is where symmetry forbids it, so other vibrations, or a band just past the edge, may carry the capture. With the coupling at Cd_Sn(-2) instead, HSE06 gives 9.2e-20 cm². An attractive centre often captures much faster through its hydrogen-like states.", "direct_multiphonon_cross_section_at_300_K_cm²": {"HSE06": 4.6e-21, "DD-r²SCAN": 3e-23, "HISS": 3.3e-19, "r²SCAN": 8e-20}, "its_range_among_the_hybrids_in_decades": 4.0, "in_HSE06": {"coupling_eV_per_u½Å": 0.0, "coupling_taken_at": "Cd_Sn(-1)", "Sommerfeld_factor_at_300_K": 34.0, "coefficient_at_300_K_cm³_per_s": 4.6e-14, "cross_section_cm²": {"150 K": 5.3e-21, "450 K": 6.1e-21}, "its_activation_energy_near_300_K_eV": 0.01}}, "agreement_between_methods": {"the_level_lies": {"in the gap's lower half": "HSE06, DD-r²SCAN, HISS and r²SCAN"}, "the_lower_barrier_on_the_curves_is": {"the hole's": "HSE06, DD-r²SCAN and HISS", "neither, within 0.05 eV or both too high": "r²SCAN"}, "the_electron's_capture_is": {"inverted": "HSE06, DD-r²SCAN, HISS and r²SCAN"}, "the_hole's_capture_is": {"inverted": "HSE06, DD-r²SCAN, HISS and r²SCAN"}, "range_of_λ_among_the_hybrids_as_percent_of_its_mean": 65}, "atoms_in_HSE06": {"orbital_that_takes_the_carrier": "By Löwdin's projections at x = 0.5 and one k-point, which can make like atoms differ, it has 23% on O1 (mostly p), 23% on O2 (mostly p), 13% on Cd1 (mostly d), 9% on O4 (mostly p) and 9% on O3 (mostly p), and 3% on the half of the atoms that is furthest from the defect.", "bonds_and_near_distances_that_change_most_Å_from_-1_to_-2": ["O1–Cd1 2.152 → 2.239", "O2–Cd1 2.152 → 2.238", "Sn4–O1 2.039 → 1.971", "Sn3–O2 2.039 → 1.971", "Sn2–O1 2.045 → 1.987", "Sn1–O2 2.044 → 1.987"], "columns": "atom | place at x = 0, in Å from the defect's middle | move to x = 1, in Å | moments at x = 0 and 1, in μB | Bader charges likewise", "nearest_atoms": ["Cd1 | 0.00 0.00 0.00 | 0.00 0.00 0.00 | 0.15 0.00 | 1.49 1.39", "O1 | 0.94 -0.94 -1.69 | 0.03 -0.04 -0.07 | 0.24 0.00 | -1.16 -1.31", "O2 | -0.94 0.94 1.69 | -0.03 0.04 0.07 | 0.24 0.00 | -1.16 -1.31", "O3 | 1.52 1.52 0.00 | 0.03 0.02 0.00 | 0.09 0.00 | -1.24 -1.29", "O4 | -1.52 -1.52 0.00 | -0.03 -0.02 0.00 | 0.09 0.00 | -1.24 -1.29", "O5 | 0.98 -0.98 1.74 | 0.00 0.00 0.02 | 0.02 0.00 | -1.30 -1.31", "O6 | -0.98 0.98 -1.74 | 0.00 0.00 -0.02 | 0.02 0.00 | -1.30 -1.31", "Sn1 | 0.03 -0.03 3.21 | -0.03 0.03 -0.01 | 0.00 0.00 | 2.64 2.63", "Sn2 | -0.03 0.03 -3.21 | 0.03 -0.03 0.01 | 0.00 0.00 | 2.63 2.63", "Sn3 | -2.38 2.38 1.59 | 0.02 -0.02 0.02 | 0.01 0.00 | 2.63 2.62", "Sn4 | 2.38 -2.38 -1.59 | -0.02 0.02 -0.02 | 0.01 0.00 | 2.63 2.62", "O7 | -3.32 1.47 3.20 | -0.04 0.03 0.03 | 0.01 0.00 | -1.31 -1.32"]}, "curves_in_HSE06": {"columns": "x | Q in u½Å | the cell's energy in eV above its own minimum, of Cd_Sn(-1) | of Cd_Sn(-2). Brackets mark a point that the curve leaves out, as one charge's electrons are changing their state there or before it, and a dash one that wasn't obtained.", "points": ["-2.74 | -3.68 | 2.610 | (5.216)", "-2.02 | -2.72 | 1.406 | 3.444", "-1.33 | -1.79 | 0.603 | 2.054", "-0.65 | -0.87 | 0.141 | 1.028", "0.00 | 0.00 | 0.000 | 0.381", "0.25 | 0.34 | 0.021 | 0.215", "0.50 | 0.67 | 0.083 | 0.096", "0.75 | 1.01 | 0.187 | 0.024", "1.00 | 1.34 | 0.329 | 0.000", "1.60 | 2.16 | (0.684) | 0.142", "2.24 | 3.01 | – | 0.604", "2.88 | 3.87 | – | 1.406", "3.54 | 4.75 | – | 2.608"]}, "host_crystal": {"primitive_cell_Å": ["0.0000 0.0000 3.2007", "4.7596 0.0000 0.0000", "0.0000 4.7596 0.0000"], "supercell_matrix": [[-2, 2, -1], [2, -1, -2], [-2, -2, 1]], "nearest_image_Å": 12.4, "means_over_directions_in_r²SCAN": {"optical_permittivity": 4.12, "static_permittivity": 11.2, "mean_longitudinal_optical_phonon_meV": 79}, "masses_of_one_band_and_valley_in_HSE06": {"electron": {"density_of_states": 0.23, "harmonic_mean": 0.23}, "hole": {"density_of_states": 1.4, "harmonic_mean": 1.4}}}, "notes_on_the_results": {"notes_with_values_in_HSE06_unless_they_name_another_method": ["In HISS the carrier changes its orbital on the defect between the minima. The curves keep to one orbital, so barriers beyond that change are less sure."]}, "run_times": ["HSE06 relaxation and search for lower electronic states in our DFT code, 3 runs (120 atoms): 20 to 30 s each on one H100.", "HSE06 in our DFT code: both charges' relaxations, the points of both curves, and the searches for lower electronic states (120 atoms): 153 s on one H100.", "HSE06 relaxation of the perfect supercell, and band edges in the primitive cell, in our DFT code (120 atoms): 16 s on one H200.", "HSE06 electron–phonon couplings with the band edges in our DFT code (120 atoms): 126 s on one H100.", "DD-r²SCAN in our DFT code: both charges' relaxations, the points of both curves, and the searches for lower electronic states (120 atoms): 191 s on one H100.", "DD-r²SCAN relaxation of the perfect supercell, and band edges in the primitive cell, in our DFT code (120 atoms): 12 s on one H200.", "HISS in our DFT code: both charges' relaxations, the points of both curves, and the searches for lower electronic states (120 atoms): 258 s on one H100.", "HISS relaxation of the perfect supercell, and band edges in the primitive cell, in our DFT code (120 atoms): 22 s on one H200.", "r²SCAN in our DFT code: both charges' relaxations, the points of both curves, and the searches for lower electronic states (120 atoms): 759 s on 32 vCPUs (Intel Xeon 6975P-C).", "r²SCAN relaxation of the perfect supercell, and band edges in the primitive cell, in our DFT code (120 atoms): 14 s on 32 vCPUs (Intel Xeon)."]}